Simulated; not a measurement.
{"formula": "C4H5LiO6", "space_group": "P2_1", "property": "large polarons", "method": {"name": "r²SCAN+rVV10, by Fröhlich's model and Feynman's solution of it, from the band masses, the Born charges and the vibrations at Γ, with the response to a field in r²SCAN", "program": "dft", "known_error": "In our tests on six simple semiconductors and halides, the electrons' coupling lay within 20% of the value that follows from measurements in five (listed by Devreese, arXiv:cond-mat/0004497) and was half of it in CuCl (whose measured phonon we took from memory), and holes, edges of d or f bands and compounds of Pb, Bi or Po weren't tested."}, "notes": ["Masses are in electron masses, at the polar phonons' energy from each band edge, and α is the Fröhlich coupling. The model leaves out short-range forces, which can trap a carrier whatever its α.", "Here k is in the reciprocal vectors of the cell that is given.", "The remaining notes are on the crystal's structure and ground state.", "The gap in r²SCAN+rVV10 is typically 20 to 30% too narrow, by our tests."], "values": {"electron_frohlich_coupling": null, "electron_polaron_binding_meV": null, "electron_polaron_mass_m_e": null, "hole_frohlich_coupling": null, "hole_polaron_binding_meV": null, "hole_polaron_mass_m_e": null, "mean_longitudinal_polar_phonon_meV": 61}, "structure": {"cell": {"a": 5.027, "b": 8.22, "c": 7.407, "beta": 107.7}, "sites": [["Li", "2a", 0.0507, 0, 0.1601], ["H", "2a", 0.0974, 0.2969, 0.1384], ["H", "2a", 0.1414, 0.1765, 0.8701], ["H", "2a", 0.339, 0.7375, 0.6961], ["H", "2a", 0.3904, 0.3762, 0.6383], ["H", "2a", 0.4231, 0.031, 0.7412], ["C", "2a", 0.0151, 0.3651, 0.4764], ["C", "2a", 0.1737, 0.8143, 0.7177], ["C", "2a", 0.3021, 0.9704, 0.8224], ["C", "2a", 0.4992, 0.9221, 0.0161], ["O", "2a", 0.037, 0.7264, 0.8263], ["O", "2a", 0.0756, 0.065, 0.8373], ["O", "2a", 0.0852, 0.9346, 0.414], ["O", "2a", 0.2705, 0.3585, 0.9807], ["O", "2a", 0.2801, 0.3319, 0.5095], ["O", "2a", 0.4227, 0.9458, 0.1601]], "relaxed_in": "r²SCAN+rVV10", "starting_structure": "a measured one from the Crystallography Open Database"}, "ground_state": {"method": "r²SCAN+rVV10", "program": "dft", "energy_above_hull_meV_per_atom": 132, "magnetic_order": "none"}, "notes_on_the_results": {"notes": ["ε∞ is 2.35 and ε₀ is 3.98, and 1/ε∞ − 1/ε₀, as a mean over directions, is 0.172. The longitudinal polar modes that screen most lie between 14 and 217 meV. One mean stands for them only roughly.", "Electrons, at the zone-boundary point k = (0, 0.5, 0): the conductivity mass is 3.9, and α uses ⟨√m⟩² = 5.5, over 2 bands. Summed over the polar modes, α is 6.61, and with a mean phonon of 62 meV the length √(ħ/2mω) is 3.3 Å. The polaron is bound by 468 meV, and its mass is 550. With the band's anisotropy, the coupling is taken to add to the polaron's mass as α = 10.45 would in a round band. The bands' mixing, which is left out, would make the polaron heavier. By direction and band, the masses run from about 1.5 to 25 or more, so one mass stands for them only roughly. The polaron's binding and mass are unsure, since so strongly coupled a carrier may well trap itself and hop, which a large polaron's model doesn't describe. None of these numbers for the electrons counts as a value, since in r²SCAN+rVV10 another valley at the zone-boundary point k = (0.5, 0, 0), or a flat stretch of the band, lies within 0.05 eV of their edge, and the model leaves that out.", "Holes, at the zone-boundary point k = (0, 0, 0.5): their bands are flat in some direction, so they have no mass, and the model doesn't apply."]}, "run_times": {"this_property": ["r²SCAN+rVV10 finite-difference Γ-point phonons with their ground state (32 atoms, 36 k-points): 5.3 min on 16 vCPUs (AMD EPYC).", "r²SCAN DFPT permittivity and Born charges with their ground state (32 atoms, 36 k-points, further k-points of its own for the field's response): 17 s on 16 vCPUs (AMD EPYC).", "r²SCAN+rVV10 single point with band energies, 4 runs (32 atoms, 36 k-points): from 8 s (bands at 5 k-points) to 23 s (bands at 105 k-points) on 16 vCPUs (AMD EPYC), summing to 61 s.", "Together these used 1.8 vCPU-hours."]}}